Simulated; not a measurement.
{"material": "amorphous Si₇₅B₂₅ oxide", "family": "silicate glasses and oxynitrides", "design": {"base": "Si", "second": "B", "second_percent": 25, "third": null, "third_percent": 0, "fourth": null, "fourth_percent": 0, "nitrogen": 0}, "nominal_atomic_percent": {"B": 8.7, "O": 65.22, "Si": 26.09}, "method": "The learned potential PET-MAD-S 1.6 cooled 6 melts of about 100 atoms (starting temperature 4200 to 4500 K) at 120 K/ps, with its pressure corrected to DFT's, to 45% of their starting temperature, and then to 300 K in a few ps. r²SCAN+rVV10 then relaxed each glass's atoms and volume at 0 K. Springs kept the hot anions from pairing. So fast a quench leaves more disorder than a real glass has, and the composition may really crystallise or unmix. VASP then calculated the cells in r²SCAN+rVV10 at one k-point, without spin. A cell counts as relaxed if no force is over 0.15 eV/Å. A learned potential proposes how the ions follow a strain or a field, and directions in which it slides are pinned. That can leave one cell's modulus a fifth too high. The moduli are Voigt's averages, an upper bound. Neighbours are counted within 1.32 times the cation's usual distance to its three nearest anions, and their means are over the cations. The mean bond length averages each kind of bond's median. The formation energy is from the elements' crystals and molecules, whose runs had their own cutoff and k-meshes, with no correction. The electrons' responses are plain r²SCAN's. The spectrum is of independent electrons on a finer mesh, with the empty bands raised by HSE06's shift. Tauc's line is fitted where α is 30,000 to 200,000 per cm, and no gap is given where it ends well below the cells' lowest transitions. The index is at 633 nm, from ε∞ in a finite field, with that spectrum's dispersion.", "check_against_measurements": {"summary": "Against measurements on dense films and bulk glasses of oxides and oxynitrides, this method's mean error, and its root-mean-square error in a change, were: density 1% low and 5% (45 cases); Young's modulus 18% low and 21% (29 cases); index 1% high and 3% (34 cases); dielectric constant κ 3% low and 37% (76 cases); Tauc gap 13% low and 23% (31 cases, and 1 with no value). Over amorphous materials of all sorts, they were 1% high and 2% for 50 bond lengths, and 1% high and 13% for 53 coordination numbers. No formation energy or thermal conductivity was compared.", "properties": {"density": {"bar": "met", "least_change_taken_as_resolved": "12%"}, "Young's modulus": {"bar": "missed, with an error in a change of 21% (23% among films), against a bar of 11% and 64% for predicting no change", "least_change_taken_as_resolved": "26%"}, "refractive index": {"bar": "missed, with an error in a change of 4.1% among films, against a bar of 3.5% and 19% for predicting no change", "least_change_taken_as_resolved": "7%"}, "dielectric constant κ": {"bar": "missed, with an error in a change of 37% (45% among films), against a bar of 15% and 90% for predicting no change", "least_change_taken_as_resolved": "45%"}, "Tauc gap": {"bar": "missed, with an error in a change of 23%, against a bar of 9% and 39% for predicting no change", "least_change_taken_as_resolved": "26%"}, "mean bond length": {"bar": "missed, with an error in a change of 2.7% among films, against a bar of 2% and 22% for predicting no change", "least_change_taken_as_resolved": "4%"}, "mean coordination number": {"bar": "missed, with an error in a change of 13% (15% among films), against a bar of 10% and 69% for predicting no change", "least_change_taken_as_resolved": "17%"}}}, "density_g_per_cm3": {"mean": 2.145, "standard_error": 0.046, "cells": 6}, "youngs_modulus_gpa": {"mean": 52.916, "standard_error": 4.566, "cells": 6}, "refractive_index": {"mean": 1.458, "standard_error": 0.011, "cells": 4}, "static_dielectric_constant": {"mean": 3.634, "standard_error": 0.1, "cells": 4}, "tauc_gap_ev": {"mean": 8.294, "standard_error": 0.09, "cells": 4}, "mean_coordination": {"mean": 3.745, "standard_error": 0.009, "cells": 6}, "mean_bond_length_angstrom": {"mean": 1.57, "standard_error": 0.002, "cells": 6}, "formation_energy_ev_per_atom": {"mean": -2.86, "standard_error": 0.01, "cells": 6}, "reuss_lower_bound_on_youngs_modulus_gpa": 43.369, "neighbours": {"B": {"O": {"number": 2.981, "median_distance_angstrom": 1.368}}, "O": {"B": {"number": 0.397, "median_distance_angstrom": 1.368}, "Si": {"number": 1.6, "median_distance_angstrom": 1.62}}, "Si": {"O": {"number": 4.0, "median_distance_angstrom": 1.62}}}, "spectrum": {"note": "Near and below the gap it includes the defect states that so fast a quench leaves.", "photon_energy_ev": [7.3, 7.8, 8.3, 8.8, 9.3, 9.8, 10.3, 10.8, 11.3], "epsilon_2": [0.0, 0.008, 0.038, 0.125, 0.4, 0.856, 1.238, 1.474, 1.749]}, "notes_on_the_results": {"remarks": ["HSE06's highest filled and lowest empty levels at Γ, which may be a defect's, lie 7.46, 7.04, 7.41, 7.27 eV apart in the cells. It puts the six levels on each side of the gap 1.15 eV further apart, on average, than r²SCAN does.", "Tauc's line is fitted to the cells' mean r²SCAN spectrum of independent electrons, raised by that much, where α is 30,000 to 200,000 cm⁻¹. α first reaches 10,000 cm⁻¹ at 8.35 eV and 100,000 cm⁻¹ at 9.30 eV.", "The cells' own indices are 1.472, 1.452, 1.479, 1.430, and those cells' mean density is 2.125 g/cm³."]}, "run_times": ["melt and quench on the learned potential PET-MAD-S 1.6, 6 runs (98 to 103 atoms): 2,999 to 7,600 s each on 4 vCPUs (AMD EPYC, Intel Xeon).", "r²SCAN+rVV10 relaxation in VASP, 6 runs (98 to 103 atoms): 210 to 592 s each on 16 vCPUs (AMD EPYC, Intel Xeon).", "r²SCAN response to a field in VASP, 4 runs (98 to 103 atoms): 731 to 890 s each on 16 vCPUs (Intel Xeon).", "r²SCAN response to a field in VASP (again, by damped steps, as the Born charges had missed their sum rule), 3 runs (98 to 103 atoms): 1,344 to 1,636 s each on 16 vCPUs (AMD EPYC, Intel Xeon).", "r²SCAN+rVV10 force constants in VASP, 4 runs (98 to 103 atoms): 392 to 591 s each on 16 vCPUs (AMD EPYC, Intel Xeon).", "r²SCAN+rVV10 elastic constants in VASP, 6 runs (98 to 103 atoms): 562 to 1,104 s each on 16 vCPUs (AMD EPYC, Intel Xeon).", "HSE06 levels in VASP, 4 runs (98 to 103 atoms): 112 to 225 s each on 16 vCPUs (AMD EPYC).", "r²SCAN optical spectrum in VASP, 4 runs (98 to 103 atoms): 361 to 684 s each on 16 vCPUs (AMD EPYC, Intel Xeon)."]}